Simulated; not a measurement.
{"formula": "Na2CeYSe4", "space_group": "P2/m", "property": "magnetic ground state among collinear orders", "method": {"name": "r²SCAN+rVV10", "program": "dft", "known_error": "On compounds of Ce, Yb and the actinides in our tests, it told rightly whether a magnet has a net moment or is an antiferromagnet in 29 of 41, and gave moments to 30 of 43 that have no magnetic order. Its competing phases and elements may have used any of our builds. Put on one zero, their energies agreed within 0.13 meV per atom in nine of ten, but about one magnetic run in fifty ended in another state."}, "notes": ["The moments are spins alone, and a site's is that within a sphere whose radius is about 0.4 of its atom's shortest bond.", "r²SCAN leaves the 4f electron of trivalent Ce at the Fermi level, which can make an insulator a metal. A partly filled 4f shell has several states in r²SCAN, and a calculation can end in one that is up to 0.1 eV per atom above the lowest.", "Beside the open 4f shell of trivalent Ce, Eu or Yb, the gap in r²SCAN+rVV10 usually opens at the 4f levels, and was 4 to 8 times too narrow in our tests on five oxides.", "The moment on Ce is the spin alone, without the orbital moment, which opposes the spin and is usually larger."], "caution": "Some of these results are doubtful; see the notes after them.", "values": {"magnetic_order": "ferromagnetic", "kind_of_order_is_decided_in_this_method": false, "net_moment_μB_per_formula_unit": 1.0, "magnetisation_T": 0.055, "site_moments_μB": {"Ce": 1.01}, "list_of_orders": [{"order": "spins opposed in all of the Ce–Ce pairs at 4.21 Å, all at 7.28 Å and none at 7.29 Å", "energy_meV_per_magnetic_atom": -128}, {"order": "spins opposed in none of the Ce–Ce pairs at 4.21 Å, none at 7.28 Å and all at 7.29 Å", "energy_meV_per_magnetic_atom": -128}, {"order": "spins opposed in all of the Ce–Ce pairs at 4.21 Å, none at 7.28 Å and none at 7.29 Å", "energy_meV_per_magnetic_atom": -0.2}, {"order": "spins opposed in none of the Ce–Ce pairs at 4.21 Å, all at 7.28 Å and all at 7.29 Å", "energy_meV_per_magnetic_atom": -0.1}, {"order": "parallel spins", "energy_meV_per_magnetic_atom": 0}]}, "structure": {"cell": {"a": 7.291, "b": 4.205, "c": 7.276, "beta": 109.46}, "sites": [["Na", "1a", 0, 0, 0], ["Na", "1e", 0.5, 0.5, 0], ["Ce", "1f", 0, 0.5, 0.5], ["Y", "1g", 0.5, 0, 0.5], ["Se", "2m", 0.2549, 0, 0.7385], ["Se", "2n", 0.2631, 0.5, 0.2654]], "relaxed_in": "r²SCAN+rVV10", "starting_structure": "a calculated one from the Alexandria database"}, "ground_state": {"method": "r²SCAN+rVV10", "program": "dft", "energy_above_hull_meV_per_atom": 6}, "notes_on_the_results": {"notes": ["By their coarse meshes of k-points, the list's energies can be several meV off.", "The magnetic order is undecided, since the lowest states are too close to rank with confidence. One of them has opposed spins and no net moment, and the values are for another.", "No state is clearly lower than this one, of those found from nine collinear starts. The list's distances and energies, per Ce, are from rougher runs with fewer k-points, on the structure relaxed from parallel spins. With the full k-points, and relaxed only where that promised a gain, the best other state lies 0.2 meV per Ce lower. That is so slight that parallel spins are shown by convention. The list leaves out further states, from −0.1 up.", "The rougher runs and the final ones disagree by far more than their k-points explain, so they probably reached different fillings of the orbitals. So the differences from parallel spins in the list aren't couplings of the spins, and the order is in doubt."]}}